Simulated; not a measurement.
{"formula": "Sc6Cu5Au", "space_group": "Cmmm", "property": "Mössbauer parameters", "of": {"nucleus": "197Au"}, "method": {"name": "r²SCAN", "program": "dft", "known_error": "Those of linear gold(I) were 11 to 38% too small, and those of square-planar gold(III) up to 1.9 mm/s off, most of all where the measured one is near zero."}, "notes": ["Spin–orbit coupling is left out, which can move the gradients at and beside Au. In our tests it moved some heavy elements' by next to nothing, and Bi's in Bi₂Se₃ by over half.", "The line was fitted to shifts from −1.47 to +2.45 mm/s, so one outside that range may be further off."], "structure": {"cell": {"a": 4.606, "b": 13.813, "c": 6.555}, "sites": [["Sc", "4k", 0, 0, 0.2441], ["Sc", "8n", 0, 0.3305, 0.2464], ["Cu", "2b", 0.5, 0, 0], ["Cu", "4i", 0, 0.1629, 0], ["Cu", "4j", 0, 0.1684, 0.5], ["Au", "2c", 0.5, 0, 0.5]], "relaxed_in": "r²SCAN", "starting_structure": "a calculated one from the Alexandria database"}, "values": {"sites": {"Au": {"isomer_shift_mm_per_s": null, "quadrupole_splitting_mm_per_s": -0.14, "Vzz_1e21_V_per_m2": -1.32, "asymmetry": 0.41, "Vzz_axis": "along b"}}}, "ground_state": {"method": "r²SCAN", "program": "dft", "energy_above_hull_meV_per_atom": 5, "magnetic_order": "none"}, "notes_on_the_results": {"notes": ["The parameters are for atoms at rest. Velocities are for the γ ray of 77.3 keV. The splitting has the sign of eQVzz, for the ground level's tabulated quadrupole moment Q of +547 mb (Stone, IAEA, INDC(NDS)-0833, 2021).", "At Au the isomer shift comes out as +6.45 mm/s.", "At Au, a coarser mesh of k-points changes the quadrupole splitting by 0.03 mm/s.", "By Löwdin's projections in the DFT code, Au's d orbitals hold 9.55 electrons, and dxy + dx²−y² − (dxz + dyz)/2 − dz² is 0.00, with z along the axis of Vzz. These counts move charge from anions to cations, so they compare only between sites with like neighbours, and to about 0.03 electron. A positive imbalance makes Vzz more positive, but uneven p orbitals, which aren't counted, often outweigh it.", "The isomer shift is against a source in Pt, from the density at the nucleus by a straight line that is fitted to the measured shifts of 12 sites. It misses those by nearly a fifth of their range, so the shift isn't given as a value."]}, "run_times": {"this_property": ["r²SCAN single point with electric field gradients (12 atoms, 900 k-points): 2.1 min on 4 vCPUs (Intel Xeon).", "r²SCAN single point with electric field gradients on a coarser k-mesh as a check (12 atoms, 432 k-points): 41 s on 4 vCPUs (Intel Xeon).", "r²SCAN single point (12 atoms, 432 k-points): 18 s on 16 vCPUs (AMD EPYC).", "Together these used 16 vCPU-minutes."]}}